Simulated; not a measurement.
{"formula": "Ba4Ir3Ag", "space_group": "Pm", "property": "Mössbauer parameters", "of": {"nucleus": "193Ir"}, "method": {"name": "r²SCAN", "program": "dft", "known_error": "These runs use's own PAW data, which differ from the ground state's."}, "notes": ["Spin–orbit coupling is left out, which can move the gradients at and beside Ir. In our tests it moved some heavy elements' by next to nothing, and Bi's in Bi₂Se₃ by over half."], "values": {"sites": {"Ir1": {"isomer_shift_mm_per_s": 1.73, "quadrupole_splitting_mm_per_s": 1.98, "Vzz_1e21_V_per_m2": 12.3, "asymmetry": 0.5, "Vzz_axis": "at 88° to its shortest bond (to Ag)"}, "Ir2": {"isomer_shift_mm_per_s": 2.63, "quadrupole_splitting_mm_per_s": -0.45, "Vzz_1e21_V_per_m2": -2.88, "asymmetry": 0.29, "Vzz_axis": "at 73° to its shortest bond (to Ir)"}, "Ir3": {"isomer_shift_mm_per_s": 2.48, "quadrupole_splitting_mm_per_s": -0.66, "Vzz_1e21_V_per_m2": -4.11, "asymmetry": 0.48, "Vzz_axis": "at 75° to its shortest bond (to Ir)"}}, "mean_isomer_shift_mm_per_s": 2.28}, "structure": {"cell": {"a": 6.15, "b": 4.589, "c": 8.775, "beta": 92.75}, "sites": [["Ba", "1a", 0, 0, 0], ["Ba", "1a", 0.3122, 0, 0.5056], ["Ba", "1b", 0.509, 0.5, 0.8746], ["Ba", "1b", 0.7853, 0.5, 0.3487], ["Ir", "1a", 0.5165, 0, 0.1418], ["Ir", "1a", 0.853, 0, 0.6543], ["Ir", "1b", 0.9644, 0.5, 0.696], ["Ag", "1b", 0.2885, 0.5, 0.2119]], "relaxed_in": "r²SCAN", "starting_structure": "a calculated one from the Open Quantum Materials Database"}, "ground_state": {"method": "r²SCAN", "program": "dft", "energy_above_hull_meV_per_atom": 94, "magnetic_order": "none"}, "notes_on_the_results": {"notes": ["The parameters are for atoms at rest. Velocities are for the γ ray of 73 keV. The splitting has the sign of eQVzz, for the ground level's tabulated quadrupole moment Q of +751 mb (Stone, IAEA, INDC(NDS)-0833, 2021). A site's number counts its element's sites in the structure's order.", "By Löwdin's projections in the DFT code, Ir1's d orbitals hold 8.40 electrons, and dxy + dx²−y² − (dxz + dyz)/2 − dz² is −0.05, with z along the axis of Vzz; Ir2's d orbitals hold 8.03 electrons, and dxy + dx²−y² − (dxz + dyz)/2 − dz² is −0.28, with z along the axis of Vzz; Ir3's d orbitals hold 8.02 electrons, and dxy + dx²−y² − (dxz + dyz)/2 − dz² is −0.26, with z along the axis of Vzz. These counts move charge from anions to cations, so they compare only between sites with like neighbours, and to about 0.03 electron. A positive imbalance makes Vzz more positive, but uneven p orbitals, which aren't counted, often outweigh it.", "The isomer shift is against Ir metal, from the density at the nucleus by a straight line that is fitted to the measured shifts of 7 sites. So few sites make the known error itself unsure, and five of them are complex ions, which we calculated in salts of our own choice."]}, "run_times": {"this_property": ["r²SCAN single point with electric field gradients (8 atoms, 1,638 k-points): 44 s on 16 vCPUs (Intel Xeon).", "r²SCAN single point with electric field gradients on a coarser k-mesh as a check (8 atoms, 792 k-points): 1.8 min on 4 vCPUs (Intel Xeon).", "r²SCAN single point (8 atoms, 360 k-points): 24 s on 16 vCPUs (AMD EPYC).", "Together these used 25 vCPU-minutes."]}}